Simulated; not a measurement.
{"formula": "Li2PdP2O7", "space_group": "Imma", "property": "lattice thermal conductivity", "of": {"temperature_K": 300}, "method": {"name": "the phonons' Boltzmann equation with three-phonon, four-phonon and isotope scattering, and wave-like tunnelling between branches, on forces from r²SCAN", "program": "The DFT code, phono3py 4.13 and FourPhonon 1.3, with our own scripts for the force constants", "known_error": "In our test of r²SCAN near 300 K on 44 crystals that are bonded in three dimensions, it lay typically 13% above single crystals' measured values and 50% above polycrystals', and one in ten was off by a factor of 2."}, "notes": ["The conductivity is a mean over directions, for the perfect lattice as it is at 0 K, whether or not that survives to this temperature.", "The force constants were fitted to the forces in 58 randomly displaced supercells, with Born charges found by perturbation theory with r²SCAN.", "The strongest bonds set the cubic forces' share, which says little of a loosely held atom.", "The carriers' medians are weighted by the heat that each mode carries, and that of the free path needn't be the product of the other two. These medians follow whichever modes still carry the heat, so more scattering can raise them.", "Branches are counted from the lowest at each wavevector.", "The phonons' mesh has 294 wavevectors, and a listed mode's share of the heat is that of all its equivalent wavevectors together. The modes nearest Γ also stand for the longer waves that the mesh misses, so their shares, and those of the lowest frequencies, depend on the mesh.", "Tunnelling between branches is in the conductivity, and is left out of the shares of the heat and of the medians.", "An element's sites are numbered in the order in which the structure lists them.", "Wavevectors q are in the reciprocal axes of the conventional cell. After ≡ comes the shortest equivalent one.", "The remaining notes are on the crystal's structure and ground state.", "A real form can lie above another if it is made at high pressure or temperature. DFT can also misrank two forms, as r²SCAN puts rutile above anatase, and hcp Co above bcc.", "In our tests on compounds of Rh, Ir, Pd, Pt or Au with oxygen or a halogen, the gap in r²SCAN was typically 30 to 50% narrower than HSE06's, which may itself be too wide."], "caution": "The crystal's structure or ground state is in some doubt; see the notes after the results.", "values": {"conductivity_W_per_m_K": 5.1, "conductivity_by_axis_W_per_m_K": {"a": 4.7, "b": 7.1, "c": 3.6}, "isotopically_pure_conductivity_W_per_m_K": 5.2, "conductivity_in_100_nm_grains_W_per_m_K": 3.6, "conductivity_by_axis_within_one_100_nm_grain_W_per_m_K": {"a": 3.4, "b": 5.1, "c": 2.3}, "frequency_below_which_heat_is_carried_in_100_nm_grains_cm-1": {"50%": 63, "90%": 221}, "percent_of_heat_by_the_lowest_three_branches_in_100_nm_grains": 61, "lattice_thermal_diffusivity_mm2_per_s": 2.4, "isochoric_heat_capacity_MJ_per_m3_K": 2.16, "heat_carriers": {"median_free_path_nm": 38, "median_speed_km_per_s": 2.4, "median_lifetime_ps": 13, "percent_of_heat_capacity_that_carries_half_the_heat": 1.2}, "frequency_below_which_heat_is_carried_cm-1": {"50%": 57, "90%": 175}, "percent_of_heat_by_frequency_cm-1": {"0 to 50": 41, "50 to 100": 37, "100 to 150": 9, "150 to 200": 5, "200 to 250": 2, "250 to 300": 2, "over 300": 4}, "percent_of_heat_by_branch": {"1": 26, "2": 18, "3": 28, "4": 3, "5": 4, "6": 3, "7 to 72": 18}, "modes_that_carry_the_most_heat": [{"branch": 3, "at": "q = (0, 1/3, 0)", "equivalent_wavevectors": 2, "frequency_cm-1": 57, "speed_km_per_s": 6.1, "lifetime_ps": 18, "percent_of_heat": 3.0}, {"branch": 3, "at": "q = (1/7, 1/3, 0)", "equivalent_wavevectors": 4, "frequency_cm-1": 60, "speed_km_per_s": 5.6, "lifetime_ps": 14, "percent_of_heat": 2.9}, {"branch": 3, "at": "q = (1/7, 1/3, 1/7)", "equivalent_wavevectors": 8, "frequency_cm-1": 62, "speed_km_per_s": 4.9, "lifetime_ps": 10, "percent_of_heat": 2.9}, {"branch": 3, "at": "q = (0, 0, 1/7)", "equivalent_wavevectors": 2, "frequency_cm-1": 21, "speed_km_per_s": 3.0, "lifetime_ps": 98, "percent_of_heat": 2.6}, {"branch": 1, "at": "q = (1/7, 0, 0)", "equivalent_wavevectors": 2, "frequency_cm-1": 16, "speed_km_per_s": 2.4, "lifetime_ps": 100, "percent_of_heat": 2.1}, {"branch": 3, "at": "q = (0, 1/3, 1/7)", "equivalent_wavevectors": 4, "frequency_cm-1": 60, "speed_km_per_s": 5.4, "lifetime_ps": 10, "percent_of_heat": 2.0}, {"branch": 2, "at": "q = (1/7, 1/3, 1/7)", "equivalent_wavevectors": 8, "frequency_cm-1": 41, "speed_km_per_s": 2.7, "lifetime_ps": 22, "percent_of_heat": 1.9}, {"branch": 3, "at": "q = (1/7, 0, 0)", "equivalent_wavevectors": 2, "frequency_cm-1": 26, "speed_km_per_s": 3.3, "lifetime_ps": 49, "percent_of_heat": 1.9}], "heat_capacity_weighted_anharmonic_linewidth_percent_of_frequency": 1.7, "cubic_forces_at_classical_thermal_displacements_percent_of_harmonic": 14, "four_phonon_percent_of_heat_carrying_phonons_scattering": 14, "tunnelling_percent_of_conductivity": 7}, "structure": {"cell": {"a": 6.39, "b": 13.036, "c": 7.176}, "sites": [["Li", "8g", 0.25, 0.0212, 0.25], ["Pd", "4c", 0.25, 0.25, 0.25], ["P", "8h", 0, 0.1399, 0.5549], ["O", "4e", 0, 0.25, 0.6555], ["O", "8h", 0, 0.0585, 0.7019], ["O", "16j", 0.2003, 0.1352, 0.4352]], "relaxed_in": "r²SCAN", "starting_structure": "a measured one from the Crystallography Open Database"}, "ground_state": {"method": "r²SCAN", "program": "dft", "energy_above_hull_meV_per_atom": 7, "magnetic_order": "none"}, "notes_on_the_results": {"notes": ["The conductivity would be 16% higher without four-phonon scattering, and unchanged in the relaxation-time approximation.", "Our own correction for the longest sound waves, which phono3py's mesh samples poorly, gives 13% of the conductivity.", "The grains' walls are taken to scatter every phonon. The conductivity in grains includes 0.34 W/(m K) of tunnelling, which was calculated again with the walls' scattering added to the modes' widths. The values by axis within one grain include tunnelling.", "Tunnelling isn't calculated again for the mean values without four-phonon scattering and with one isotope of each element, but is held at 0.34 W/(m K).", "By the fitted force constants, the lowest optical mode at Γ is 79 cm⁻¹, with 60% of its kinetic energy on Pd and 33% on O (18% on O3 and 10% on O2); and the lowest mode of the waves that double the cell, at the zone-boundary point q = (0, 0, 1) ≡ (0, 1, 0), is 47 cm⁻¹, with 44% of its kinetic energy on Pd, 40% on O (23% on O3 and 12% on O2) and 14% on Li. A mode can be low because its atoms are heavy, so these shares needn't show which atom is held most loosely.", "A separate calculation of its harmonic spectrum, by frozen waves, found no imaginary mode at its own wavevectors.", "The remaining notes are on the crystal's structure and ground state.", "The crystal's relaxation moved far from the starting structure.", "Its volume ends 9% larger and its cell's c ends 23% longer than in the measured structure from which it began, which is beyond the usual error.", "The crystal lies 7 meV per atom above another structure of this formula, one built by analogy with a form of Na₂PdP₂O₇, in space group Imma too but with its atoms arranged differently."]}, "run_times": {"this_property": ["Drawing of randomly displaced supercells: 2 s on 4 vCPUs (AMD EPYC).", "r²SCAN single point, 62 runs: from 7 s (72 atoms, 6 k-points) to 38 s (120 atoms, 12 k-points) on 16 vCPUs, summing to 19 min.", "r²SCAN DFPT permittivity and Born charges with their ground state (24 atoms, 75 k-points, further k-points of its own for the field's response): 53 s on 16 vCPUs (AMD EPYC).", "phono3py and FourPhonon, phonon Boltzmann transport with three-phonon scattering and randomly sampled four-phonon processes, after a fit of force constants to given forces (24 atoms, 294 three-phonon q-points): 5.0 min on 16 vCPUs (Intel Xeon).", "Together these used 6.6 vCPU-hours."]}}